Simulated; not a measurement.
{"title": "On fluorinated α-Al₂O₃(0001), with 10.2 F per nm², SiHCl(CH₃)₂ hands one Cl to one Al atom, and leaves with one of the surface's halogen atoms", "sort": "barrier of a ligand exchange", "process": "A model of a step in thermal atomic layer etching. Materials and reagents are varied systematically, so this pair needn't be a known or workable etch.", "equation": "F* + SiHCl(CH₃)₂ → Cl* + SiHF(CH₃)₂", "notation": "A star marks what is bound to the surface. Each gas is the one written molecule, though some would condense or form dimers, as those of Al and Ga do strongly.", "surface": "fluorinated α-Al₂O₃(0001), with 10.2 F per nm². The reacting atom is one of the top Al atoms, chosen for its bonds to F. It starts with 2 O and 2 F as neighbours, of which 1 F is terminal. Only paths that hand the ligand to that atom were searched.", "series": [{"series": "On fluorides and fluorinated surfaces, SiHCl(CH₃)₂ hands one Cl to a metal atom, and leaves with one of the surface's halogen atoms", "what_changes": "the surface", "here": "fluorinated α-Al₂O₃(0001), with 10.2 F per nm²"}, {"series": "On surfaces of Al₂O₃ that end in a halide, SiHCl(CH₃)₂ hands one Cl to a metal atom, and leaves with one of the surface's halogen atoms", "what_changes": "the face or the site", "here": "fluorinated α-Al₂O₃(0001), with 10.2 F per nm²"}, {"series": "On fluorinated α-Al₂O₃(0001), with 10.2 F per nm², a reagent hands one Cl to one Al atom, and leaves with one of the surface's halogen atoms", "what_changes": "the reagent", "here": "SiHCl(CH₃)₂"}, {"series": "On fluorinated α-Al₂O₃(0001), with 10.2 F per nm², a compound of Si hands one Cl to one Al atom, and leaves with one of the surface's halogen atoms", "what_changes": "the ligands that stay", "here": "SiHCl(CH₃)₂"}], "method": {"slab": "The slab was cut from the bulk crystal, with 4 Al–O₃–Al layers, of which the lowest is held. Some of the top layer's O were each exchanged for two F, at places that were sought with the learned potential PET-MAD and ranked in r²SCAN+rVV10. Its back has the same ending, which is held too. For this record DFT relaxed all but the 42 held atoms of the slab's 154 (Al₅₆O₇₀F₂₈), in a periodic cell of 12.58 by 12.58 Å at 120° (1.37 nm²) that is 27.5 Å high.", "dft": "Plane-wave PAW DFT, with a cutoff of 570 eV (around which the plane waves fade out), the Γ point alone, Gaussian smearing of 0.02 eV and a dipole correction. Each gas is one molecule in a box, at the same cutoff. Structures were converged on r²SCAN+rVV10's own forces, to 0.03 eV/Å unless a doubt says otherwise, by our optimiser, in which a learned potential only chooses the next point. Each energy is then a single point with a search for lower electronic states, magnetic ones included. The values in HSE06-D3(BJ), rev-vdW-DF2, RPBE and ωB97M-V are such single points on r²SCAN+rVV10's structures, and not those methods' own minima or saddles. RPBE has no dispersion term, so can put a state that dispersion binds, as it does a large adsorbed molecule, far too high.", "search": "Paths were searched with the potential PET-MAD (PET-MAD-S 1.6, learned from r²SCAN without spin), with D3(BJ) added. From 15 choices of reacting atoms it relaxed 224 poses with the bonds half made, tried to climb from 41 of them to saddles, and drove the bonds from 20 other starts, and found 24 paths, repeats included. The choices were of these sorts: Si goes to a terminal F of the same Al atom; Si goes to a terminal F that isn't bonded to that Al atom; Si goes to a bridging F of the same Al atom; Si goes to a bridging F that isn't bonded to that Al atom. 3 of the lowest paths were then tried in DFT. The record gives one that runs downhill from the gas if there is one, and otherwise the lowest, preferring those without side reactions. Each saddle has a negative curvature in DFT, and was followed down on both sides. A lower path, or another reaction altogether, may exist. Any barrier between the gas and the path's start wasn't searched for in DFT. Where a path's products lie above its saddle, it was ranked mostly by their energy in the potential. The potential also searched for deeper bound states, from about 30 starts in which the ligand had already passed.", "zero_point_terms": "They are harmonic, from the vibrations of 16 atoms at and around the reacting bonds, with all the others held.", "warnings": "The optimiser's points go through the program's interface for dynamics, which can warn of a trajectory's energy whenever the search jumps to an unrelated structure. A real change of electronic state at a given structure shows against its single point, and is then listed as a doubt."}, "known_errors": ["This sort missed our check against the temperatures at which chlorosilanes begin to exchange Cl for F on fluoride powders, which tests only an order. Over 14 cases, the path's highest point over the free reagent in r²SCAN+rVV10 put 16 of 22 like pairs (73%) in the measured order, where the mark was 75% and chance gives 50%. No other reagent or sort of surface was tested. Si(CH₃)₄, which doesn't react, lay above SiCl₄ on 5 of the 5 fluorides that have both values, where the mark was 5 of 6. No single step's measured barrier was found.", "A search with twice the effort and another seed led DFT to a highest saddle or a product over 0.1 eV lower in 8 of 28 repeated cases (by up to 1.19 eV), and to another sort of outcome in 3. On bare oxides alone, it found a lower one in 4 of 7. A finer k-mesh changed 14 cases' energies by 0.003 eV on average (0.4% of their mean size), and by at most 0.01.", "Molecules and crystals passed our check of the changes between like cases, against measured or tabulated enthalpies, which include the vibrations that these energies lack. r²SCAN+rVV10's mean errors, with their shares of the enthalpies' mean size, were 0.17 eV (5%) for 19 sublimations of halides, 0.10 eV (9%) for 13 gaseous dimers and adducts, 0.31 eV (33%) for 9 gas reactions that each exchange two to four F for Cl (half of it from InF₃ alone) and 0.33 eV (35%) for 4 reactions that form gaseous acetylacetonates. In the first two groups its values mostly lie above the enthalpies. On r²SCAN+rVV10's structures the four shares were 4, 8, 50 and 52% in HSE06-D3(BJ); 11, 10, 39 and 46% in rev-vdW-DF2; 43, 42, 41 and 53% in RPBE; 4, 5, 35 and 24% in ωB97M-V.", "Energies are electronic ones, extrapolated to no smearing, with no zero-point, thermal or entropy terms and no spin–orbit coupling. They hold for this slab and coverage, and the slab's size wasn't varied for this case."], "reacting_bonds": {"site_and_mechanism": "Si goes to a terminal F of the same Al atom", "bonds_to_form": ["Cl157–Al144", "Si155–F153"], "bonds_to_break": ["Si155–Cl157"], "bonds_free_to_break_or_stay": ["F153–Al144"]}, "outcome": "One saddle was found on the path. This path's largest rise is from the path's end to the products apart. Off this path, a larger rise is the leaving molecule's desorption (with any later settling of the surface), after the exchange, from the most strongly bound state that a separate search found.", "values": [{"quantity": "barrier", "definition": "The energy of the saddle less that of the path's start.", "eV": {"r²SCAN+rVV10": 0.49, "HSE06-D3(BJ)": 0.48, "rev-vdW-DF2": 0.46, "RPBE": 0.5, "ωB97M-V": 0.48}, "agreement": "The slab's 4 methods with dispersion span 0.03 eV, or 6% of r²SCAN+rVV10's value.", "zero_point_term_to_add_eV": {"r²SCAN+rVV10": 0.0}}, {"quantity": "saddle's energy from the gas", "definition": "The energy of the saddle less that of the reactants apart. It's negative where the saddle lies below the gas's level.", "eV": {"r²SCAN+rVV10": -0.26, "HSE06-D3(BJ)": -0.29, "rev-vdW-DF2": -0.17, "RPBE": 0.64, "ωB97M-V": -0.29}, "agreement": "The slab's 4 methods with dispersion agree on the sign, and span 0.12 eV, or 46% of r²SCAN+rVV10's value. RPBE, without dispersion, has the opposite sign to r²SCAN+rVV10.", "zero_point_term_to_add_eV": {"r²SCAN+rVV10": 0.02}}, {"quantity": "reverse barrier", "definition": "The energy of the saddle less that of the path's end.", "eV": {"r²SCAN+rVV10": 0.58, "HSE06-D3(BJ)": 0.59, "rev-vdW-DF2": 0.49, "RPBE": 0.44, "ωB97M-V": 0.6}, "agreement": "The slab's 4 methods with dispersion span 0.11 eV, or 19% of r²SCAN+rVV10's value.", "zero_point_term_to_add_eV": {"r²SCAN+rVV10": -0.02}}, {"quantity": "largest rise", "definition": "Each method's own largest rise from one state to a later one, between the reactants and the products, among the path's states that it calculated. In r²SCAN+rVV10 it's from the path's end to the products apart.", "eV": {"r²SCAN+rVV10": 0.65, "HSE06-D3(BJ)": 0.66, "rev-vdW-DF2": 0.5, "RPBE": 0.64, "ωB97M-V": 0.68}, "agreement": "The slab's 4 methods with dispersion span 0.18 eV, or 28% of r²SCAN+rVV10's value.", "zero_point_term_to_add_eV": {"r²SCAN+rVV10": -0.04}}, {"quantity": "adsorption energy", "definition": "The energy of the path's start less that of the reactants apart. It's negative where the gas binds, before it reacts. Only places near the reacting sites were searched.", "eV": {"r²SCAN+rVV10": -0.75, "HSE06-D3(BJ)": -0.77, "rev-vdW-DF2": -0.63, "RPBE": 0.14, "ωB97M-V": -0.77}, "agreement": "The slab's 4 methods with dispersion agree on the sign, and span 0.14 eV, or 19% of r²SCAN+rVV10's value. RPBE, without dispersion, has the opposite sign to r²SCAN+rVV10.", "zero_point_term_to_add_eV": {"r²SCAN+rVV10": 0.03}}, {"quantity": "reaction energy", "definition": "The energy of the products apart less that of the reactants apart. It's negative where the step releases energy. The surface after was relaxed from this path's end, and may not be in its lowest form.", "eV": {"r²SCAN+rVV10": -0.19, "HSE06-D3(BJ)": -0.22, "rev-vdW-DF2": -0.16, "RPBE": -0.08, "ωB97M-V": -0.21}, "agreement": "The slab's 4 methods with dispersion agree on the sign, and span 0.06 eV, or 32% of r²SCAN+rVV10's value. RPBE, without dispersion, has the same sign as r²SCAN+rVV10.", "zero_point_term_to_add_eV": {"r²SCAN+rVV10": 0.0}}, {"quantity": "reaction energy before anything leaves", "definition": "The energy of the path's end less that of the reactants apart.", "eV": {"r²SCAN+rVV10": -0.84, "HSE06-D3(BJ)": -0.88, "rev-vdW-DF2": -0.66, "RPBE": 0.2, "ωB97M-V": -0.89}, "agreement": "The slab's 4 methods with dispersion agree on the sign, and span 0.23 eV, or 27% of r²SCAN+rVV10's value. RPBE, without dispersion, has the opposite sign to r²SCAN+rVV10.", "zero_point_term_to_add_eV": {"r²SCAN+rVV10": 0.04}}, {"quantity": "desorption energy of what leaves", "definition": "The energy of the products apart less that of the path's end. It includes the surface's relaxation afterwards, and no barrier to it was searched for.", "eV": {"r²SCAN+rVV10": 0.65, "HSE06-D3(BJ)": 0.66, "rev-vdW-DF2": 0.5, "RPBE": -0.28, "ωB97M-V": 0.68}, "agreement": "The slab's 4 methods with dispersion agree on the sign, and span 0.18 eV, or 28% of r²SCAN+rVV10's value. RPBE, without dispersion, has the opposite sign to r²SCAN+rVV10.", "zero_point_term_to_add_eV": {"r²SCAN+rVV10": -0.04}}, {"quantity": "energy of the deepest bound state that a separate search found", "definition": "From the reactants apart. The potential proposed it, and DFT relaxed it. The way into it wasn't calculated. In it the exchange is done, and the molecule that is to leave is still adsorbed. It has the bonds Al144–Cl157 2.07, Al145–F153 1.88, F153–Si155 1.72, Si155–H156 1.47, Si155–C158 1.84 and Si155–C162 1.84 Å.", "eV": {"r²SCAN+rVV10": -1.31, "HSE06-D3(BJ)": -1.29, "rev-vdW-DF2": -1.09, "RPBE": -0.23, "ωB97M-V": -1.34}, "agreement": "The slab's 4 methods with dispersion agree on the sign, and span 0.25 eV, or 19% of r²SCAN+rVV10's value. RPBE, without dispersion, has the same sign as r²SCAN+rVV10."}, {"quantity": "rise from that state", "definition": "The energy of the leaving gas and the surface after the step, less that state's. It is the leaving molecule's desorption (with any later settling of the surface), after the exchange, from the most strongly bound state that a separate search found. It matters only if the molecule reaches that state. The other values count from the path's own states.", "eV": {"r²SCAN+rVV10": 1.12, "HSE06-D3(BJ)": 1.07, "rev-vdW-DF2": 0.93, "RPBE": 0.16, "ωB97M-V": 1.13}, "agreement": "The slab's 4 methods with dispersion span 0.20 eV, or 18% of r²SCAN+rVV10's value."}], "rate_constants": {"about": "log₁₀ of rates in s⁻¹ over one saddle at one site, by harmonic transition-state theory. Each takes its method's energies, and r²SCAN+rVV10's quantum vibrations of the atoms that the zero-point terms cover, with those under 50 cm⁻¹ raised to that. The spread is that of the methods with dispersion. It isn't the whole error, since tunnelling, other paths, anharmonic motion and the other atoms' entropy are left out. None is given where a barrier is too low for the theory, or from a molecule that the method binds by under 3kT. They haven't been checked against measurements, and aren't rates of growth or etching.", "tables": [{"of": "From the gas over the saddle. It's for a free site and an ideal gas at 1 Torr, and holds while adsorbed molecules mostly desorb again. None is given where they would mostly fill the site.", "rates": [{"celsius": 150, "log10_per_second": {"r²SCAN+rVV10": 2.8, "HSE06-D3(BJ)": 3.1, "rev-vdW-DF2": 1.6, "RPBE": -8.0, "ωB97M-V": 3.1}, "spread_in_decades": 1.5}, {"celsius": 250, "log10_per_second": {"r²SCAN+rVV10": 2.4, "HSE06-D3(BJ)": 2.6, "rev-vdW-DF2": 1.4, "RPBE": -6.4, "ωB97M-V": 2.6}, "spread_in_decades": 1.2}, {"celsius": 350, "log10_per_second": {"r²SCAN+rVV10": 2.1, "HSE06-D3(BJ)": 2.3, "rev-vdW-DF2": 1.3, "RPBE": -5.2, "ωB97M-V": 2.3}, "spread_in_decades": 1.0}]}, {"of": "From the path's start over the saddle. The molecule can desorb instead, so this doesn't rank gases by how readily they react. Another stretch of the step rises by more than this barrier, so the whole step can be slower.", "rates": [{"celsius": 150, "log10_per_second": {"r²SCAN+rVV10": 6.5, "HSE06-D3(BJ)": 6.7, "rev-vdW-DF2": 6.9, "RPBE": null, "ωB97M-V": 6.6}, "spread_in_decades": 0.4}, {"celsius": 250, "log10_per_second": {"r²SCAN+rVV10": 7.7, "HSE06-D3(BJ)": 7.7, "rev-vdW-DF2": 7.9, "RPBE": null, "ωB97M-V": 7.7}, "spread_in_decades": 0.2}, {"celsius": 350, "log10_per_second": {"r²SCAN+rVV10": 8.4, "HSE06-D3(BJ)": 8.5, "rev-vdW-DF2": 8.6, "RPBE": null, "ωB97M-V": 8.5}, "spread_in_decades": 0.2}]}, {"of": "Backwards from the path's end over the saddle. The molecule can desorb instead, so this doesn't rank gases by how readily they react.", "rates": [{"celsius": 150, "log10_per_second": {"r²SCAN+rVV10": 6.1, "HSE06-D3(BJ)": 6.0, "rev-vdW-DF2": 7.0, "RPBE": null, "ωB97M-V": 5.8}, "spread_in_decades": 1.2}, {"celsius": 250, "log10_per_second": {"r²SCAN+rVV10": 7.4, "HSE06-D3(BJ)": 7.3, "rev-vdW-DF2": 8.2, "RPBE": null, "ωB97M-V": 7.2}, "spread_in_decades": 1.0}, {"celsius": 350, "log10_per_second": {"r²SCAN+rVV10": 8.3, "HSE06-D3(BJ)": 8.2, "rev-vdW-DF2": 8.9, "RPBE": null, "ωB97M-V": 8.1}, "spread_in_decades": 0.8}]}]}, "states": {"about": "All of these are r²SCAN+rVV10's, unless a key names another method. An atom's number is its place in the cell, and a bonded neighbour is any atom within about 1.3 times the sum of the covalent radii, which at a saddle can be a mere contact. Energies count from the surface before the step, with any arriving gas far away. An imaginary wavenumber is from DFT's curvature along a direction that the optimiser's model gave, so its size is a lower limit. A slab's gap and edges are those of the whole thin slab at its k-points, surface states and underside included, so they aren't the material's own. Where a molecule has no bound empty level, its LUMO is a state of its box. The dipole is the whole cell's, and is positive where its positive end is on top. A bond is called parted once it's over a fifth longer than at first, so its atoms can still be bonded neighbours.", "in_order": [{"state": "the surface before the step", "is": "a minimum", "lengths_Å": {"F153–Al144": 1.63}, "bonded_neighbours_Å": {"Al144": "F153 1.63, F137 1.87, O130 1.75, O125 1.75", "F153": "Al144 1.63"}, "bader_charges_e": {"Al144": 2.6, "F153": -0.86}, "gap_eV": {"r²SCAN+rVV10": 6.53, "HSE06-D3(BJ)": 7.62}, "band_edges_from_the_vacuum_eV": {"r²SCAN+rVV10": {"highest_filled": -10.26, "lowest_empty": -3.73}, "HSE06-D3(BJ)": {"highest_filled": -11.18, "lowest_empty": -3.56}}, "dipole_e_Å": -0.01}, {"state": "the arriving gas", "is": "a molecule of SiC₂H₇Cl", "lengths_Å": {"Si155–Cl157": 2.07}, "bonded_neighbours_Å": {"Si155": "H156 1.48, C158 1.86, C162 1.86, Cl157 2.07", "Cl157": "Si155 2.07"}, "bader_charges_e": {"Si155": 2.92, "Cl157": -0.8}, "homo_lumo_gap_eV": {"r²SCAN+rVV10": 7.35, "HSE06-D3(BJ)": 7.63}}, {"state": "the path's start", "is": "a minimum", "energy_eV": -0.75, "lengths_Å": {"Cl157–Al144": 2.39, "Si155–F153": 3.01, "Si155–Cl157": 2.18, "F153–Al144": 1.67}, "bonded_neighbours_Å": {"Al144": "F153 1.67, F137 2.15, O130 1.77, O125 1.77, Cl157 2.39", "F153": "Al144 1.67", "Si155": "H156 1.48, C158 1.84, C162 1.84, Cl157 2.18", "Cl157": "Si155 2.18, Al144 2.39"}, "bader_charges_e": {"Al144": 2.59, "F153": -0.88, "Si155": 2.88, "Cl157": -0.8, "sum over the atoms from the gas": 0.07}, "gap_eV": {"r²SCAN+rVV10": 6.08, "HSE06-D3(BJ)": 6.91}, "dipole_e_Å": 1.07}, {"state": "the saddle", "is": "a saddle", "energy_eV": -0.26, "lengths_Å": {"Cl157–Al144": 2.2, "Si155–F153": 2.02, "Si155–Cl157": 2.58, "F153–Al144": 1.74}, "angles_deg": {"Si155–Cl157–Al144": 86, "F153–Al144–Cl157": 85, "Cl157–Si155–F153": 70, "Al144–F153–Si155": 120}, "imaginary_wavenumber_per_cm": 168, "bonded_neighbours_Å": {"Al144": "F153 1.74, F137 2.31, O130 1.76, O125 1.76, Cl157 2.20", "F153": "Al144 1.74, Si155 2.02", "Si155": "H156 1.48, C158 1.84, C162 1.85, F153 2.02, Cl157 2.58", "Cl157": "Al144 2.20, Si155 2.58"}, "bader_charges_e": {"Al144": 2.58, "F153": -0.9, "Si155": 2.88, "Cl157": -0.76}, "gap_eV": {"r²SCAN+rVV10": 5.55, "HSE06-D3(BJ)": 6.37}, "dipole_e_Å": 0.96, "other_bonds_since_the_reactants": "F137–Al144 parted"}, {"state": "the path's end", "is": "a minimum", "energy_eV": -0.84, "lengths_Å": {"Cl157–Al144": 2.12, "Si155–F153": 1.76, "Si155–Cl157": 3.36, "F153–Al144": 1.83}, "bonded_neighbours_Å": {"Al144": "O125 1.76, O130 1.77, F153 1.83, Cl157 2.12", "F153": "Si155 1.76, Al144 1.83", "Si155": "H156 1.47, F153 1.76, C162 1.83, C158 1.84", "Cl157": "Al144 2.12"}, "bader_charges_e": {"Al144": 2.58, "F153": -0.92, "Si155": 2.97, "Cl157": -0.81}, "gap_eV": {"r²SCAN+rVV10": 5.78, "HSE06-D3(BJ)": 6.64}, "dipole_e_Å": 1.11, "other_bonds_since_the_reactants": "F137–Al144 parted"}, {"state": "the surface after the step", "is": "a minimum", "lengths_Å": {"Cl157–Al144": 2.06}, "bonded_neighbours_Å": {"Al144": "O130 1.75, O125 1.76, F137 1.88, Cl157 2.06", "Cl157": "Al144 2.06"}, "bader_charges_e": {"Al144": 2.56, "Cl157": -0.81}, "gap_eV": {"r²SCAN+rVV10": 5.87, "HSE06-D3(BJ)": 6.73}, "band_edges_from_the_vacuum_eV": {"r²SCAN+rVV10": {"highest_filled": -9.48, "lowest_empty": -3.61}, "HSE06-D3(BJ)": {"highest_filled": -10.16, "lowest_empty": -3.43}}, "dipole_e_Å": 0.08}, {"state": "the leaving gas", "is": "a molecule of SiC₂H₇F", "lengths_Å": {"Si155–F153": 1.61}, "bonded_neighbours_Å": {"F153": "Si155 1.61", "Si155": "H156 1.49, F153 1.61, C162 1.85, C158 1.85"}, "bader_charges_e": {"F153": -0.88, "Si155": 3.03}, "homo_lumo_gap_eV": {"r²SCAN+rVV10": 7.65, "HSE06-D3(BJ)": 7.99}}]}, "structures": {"about": "Positions in Å of the reacting groups and the atoms that hold them, with the vacuum along +z. The minima and saddles are r²SCAN+rVV10's. The slab is periodic in its plane, so two bonded atoms may be printed a cell apart.", "the path's start": "O125 6.85 0.42 14.77; O130 4.08 -0.02 14.78; F137 5.08 2.61 14.64; Al144 5.38 0.76 15.69; F153 5.20 1.88 16.92; Si155 4.78 0.00 19.24; H156 4.76 -1.23 20.05; Cl157 5.59 -0.88 17.41; C158 3.09 0.63 18.87; H159 3.12 1.52 18.25; H160 2.48 -0.14 18.40; H161 2.61 0.90 19.82; C162 6.04 1.20 19.85; H163 5.75 1.53 20.85; H164 7.02 0.74 19.92; H165 6.09 2.08 19.21", "the saddle": "O125 6.86 0.42 14.75; O130 4.08 -0.04 14.78; F137 5.08 2.64 14.66; Al144 5.41 0.62 15.73; F153 5.09 1.86 16.92; Si155 5.15 1.41 18.89; H156 5.77 0.50 19.88; Cl157 5.74 -0.67 17.48; C158 3.32 1.34 19.00; H159 2.84 2.14 18.44; H160 2.93 0.39 18.64; H161 3.03 1.44 20.05; C162 6.04 3.02 19.08; H163 6.12 3.24 20.14; H164 7.06 2.97 18.68; H165 5.52 3.85 18.58", "the path's end": "O125 6.87 0.39 14.79; O130 4.09 -0.02 14.77; F137 5.06 2.68 14.70; Al144 5.44 0.45 15.81; F153 5.57 1.89 16.94; Si155 5.48 2.16 18.68; H156 6.36 1.10 19.21; Cl157 5.38 -0.95 17.40; C158 3.69 1.95 19.02; H159 3.08 2.68 18.48; H160 3.34 0.95 18.78; H161 3.51 2.11 20.09; C162 6.19 3.83 18.91; H163 6.26 4.00 19.99; H164 7.20 3.90 18.50; H165 5.57 4.62 18.48", "the deeper bound state": "O125 6.86 0.42 14.73; O130 4.07 -0.05 14.77; F137 5.04 2.56 14.81; Al144 5.36 0.86 15.52; Al145 0.90 2.25 15.70; F153 0.91 0.80 16.90; Si155 0.40 0.51 18.52; H156 -0.16 -0.85 18.41; Cl157 5.36 1.13 17.58; C158 -0.89 1.77 18.89; H159 -0.48 2.77 19.01; H160 -1.66 1.79 18.11; H161 -1.40 1.48 19.81; C162 1.96 0.62 19.48; H163 1.76 0.45 20.54; H164 2.68 -0.12 19.14; H165 2.40 1.61 19.38"}, "run_times": ["search for a molecule's low forms with the learned potential OrbMol-v2, 2 runs (11 atoms): 16 s each on 8 vCPUs (AMD EPYC).", "search for the step's paths with the learned potential PET-MAD and D3(BJ) (165 atoms): 7,485 s on 16 vCPUs (AMD EPYC).", "r²SCAN+rVV10 relaxation, with the learned potential PET-MAD choosing the steps, 11 runs (154 to 165 atoms): 53 to 509 s each on 16 vCPUs (AMD EPYC, Intel Xeon).", "r²SCAN+rVV10 single point, with a search for lower electronic states, 13 runs (154 to 165 atoms): 59 to 167 s each on 16 vCPUs (AMD EPYC, Intel Xeon).", "r²SCAN+rVV10 relaxation of a molecule in the DFT code, with the learned potential PET-MAD choosing the steps, 3 runs (11 atoms): 23 to 26 s each on 8 vCPUs (AMD EPYC).", "r²SCAN+rVV10 single point of a molecule in the DFT code, with a search for lower electronic states, 5 runs (11 atoms): 26 to 39 s each on 8 vCPUs (AMD EPYC).", "r²SCAN+rVV10 search for saddles and their ends in the DFT code, with the learned potential PET-MAD choosing the steps (165 atoms): 2,968 s on 16 vCPUs (Intel Xeon).", "rev-vdW-DF2 single point of a molecule in the DFT code, with a search for lower electronic states, 4 runs (11 atoms): 20 to 28 s each on 8 vCPUs (AMD EPYC).", "RPBE single point of a molecule in the DFT code, with a search for lower electronic states, 4 runs (11 atoms): 12 to 15 s each on 8 vCPUs (AMD EPYC).", "HSE06-D3(BJ) single point of a molecule in the DFT code, with a search for lower electronic states, 4 runs (11 atoms): 24 to 35 s each on 8 vCPUs (AMD EPYC).", "ωB97M-V single point of a molecule in the DFT code, with a search for lower electronic states, 2 runs (11 atoms): 63 to 90 s each on 8 vCPUs (AMD EPYC).", "rev-vdW-DF2 single point, with a search for lower electronic states, 4 runs (154 to 165 atoms): 49 to 89 s each on 16 vCPUs (AMD EPYC, Intel Xeon).", "RPBE single point, with a search for lower electronic states, 4 runs (154 to 165 atoms): 25 to 100 s each on 16 vCPUs (AMD EPYC, Intel Xeon).", "HSE06-D3(BJ) single point, with a search for lower electronic states, 3 runs (154 atoms): 13 to 18 s each on one H200.", "ωB97M-V single point, with a search for lower electronic states, 3 runs (154 atoms): 22 to 31 s each on one H200.", "rev-vdW-DF2 single points on 4 structures in the DFT code, with a search for lower electronic states (165 atoms): 212 s on 16 vCPUs (AMD EPYC).", "RPBE single points on 4 structures in the DFT code, with a search for lower electronic states (165 atoms): 183 s on 16 vCPUs (Intel Xeon).", "HSE06-D3(BJ) single points on 4 structures in the DFT code, with a search for lower electronic states (165 atoms): 53 s on one H200.", "ωB97M-V single points on 4 structures in the DFT code, with a search for lower electronic states (165 atoms): 106 s on one H200.", "r²SCAN+rVV10 force constants by finite differences in the DFT code, 5 runs (154 to 165 atoms): 236 to 841 s each on 16 vCPUs (AMD EPYC).", "r²SCAN+rVV10 force constants by finite differences in the DFT code, 2 runs (11 atoms): 246 to 259 s each on 8 vCPUs (AMD EPYC).", "search for bound states with the learned potential PET-MAD and D3(BJ) (165 atoms): 319 s on 16 vCPUs (AMD EPYC).", "HSE06-D3(BJ) single point, with a search for lower electronic states (165 atoms): 18 s on one H100.", "ωB97M-V single point, with a search for lower electronic states (165 atoms): 42 s on one H100.", "search for low forms with the learned potential PET-MAD and D3(BJ) (154 atoms): 2,393 s on 16 vCPUs (AMD EPYC).", "r²SCAN+rVV10 relaxation of a molecule in the DFT code, with the learned potential OrbMol-v2 choosing the steps, 2 runs (11 atoms): 19 to 21 s each on 16 vCPUs (AMD EPYC).", "a run of the DFT code that needed more memory, 2 runs (11 atoms): 24 to 42 s each on 8 vCPUs (AMD EPYC).", "ωB97M-V single point of a molecule in the DFT code, with a search for lower electronic states (11 atoms): 19 s on one H100.", "ωB97M-V single point of a molecule in the DFT code, with a search for lower electronic states (11 atoms): 17 s on one H200."]}